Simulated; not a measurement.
{"formula": "Mg2Co3CrS8", "space_group": "R-3m", "property": "magnetic ordering temperature, exchange couplings and magnons", "method": {"name": "r²SCAN fit to collinear orders' energies, with a classical Monte Carlo", "program": "The DFT code and UppASD 6.0.2", "known_error": "On insulators in our tests, it came within a quarter of the measured ordering temperature for 8 of 17, and was mostly too high."}, "notes": ["The couplings are from the energies of collinear orders, with the relaxed crystal held. 6 runs were made, in cells of up to 28 atoms. The k-meshes have 24 to 25 points.", "The magnons are from linear spin-wave theory without anisotropy.", "The Curie–Weiss temperature is much rougher than an ordering temperature, and can have the wrong sign where couplings compete.", "A coupling's neighbours are the number of such pairs that an atom of its first site has, on average.", "With the same couplings, quantum spins S would have mean-field and Curie–Weiss temperatures (S + 1)/S times as large as these classical ones.", "For Cr, Mn, Fe and Ni, r²SCAN's couplings are about 1.2 to 2.2 times too strong (judging by Alaei et al., arXiv:2504.15764). Classical spins order too low, which partly hides that in the temperature.", "The remaining notes are on the crystal's structure and ground state.", "r²SCAN can choose the wrong magnetic order, or give one to a crystal that really has none."], "caution": "Some of these results are doubtful; see the notes after them.", "structure": {"cell": {"a": 6.966, "c": 17.15}, "sites": [["Mg", "6c", 0, 0, 0.3749], ["Co", "9d", 0.5, 0, 0.5], ["Cr", "3a", 0, 0, 0], ["S", "6c", 0, 0, 0.2322], ["S", "18h", 0.1481, 0.8519, 0.0926]], "relaxed_in": "r²SCAN", "starting_structure": "a calculated one from the Materials Project"}, "values": {"neel_temperature_K": 35, "mean_field_temperature_K": 52, "curie_weiss_temperature_K": -67, "model_keeps_the_order": true, "magnon_bandwidth_meV": 10, "fastest_magnon_speed_km_per_s": 8.8, "slowest_magnon_speed_km_per_s": 3.5, "mean_spins_with_what_they_induce_μB": {"Cr": 3.0}, "chief_couplings": [{"pair": "Cr–Cr", "distance_Å": 6.97, "neighbours": 6, "spins": "parallel", "J_meV": -0.32}, {"pair": "Cr–Cr", "distance_Å": 6.99, "neighbours": 6, "spins": "opposed", "J_meV": -2.55}]}, "ground_state": {"method": "r²SCAN", "program": "dft", "energy_above_hull_meV_per_atom": 74, "magnetic_order": "antiferromagnetic"}, "notes_on_the_results": {"notes": ["They are fitted to E = −Σ J e·e over pairs of unit vectors, so a positive J favours parallel spins. There are 2 couplings, out to 7.0 Å, which take in those of longer bonds. The fit misses the energies by 0.24 meV per spin, where those energies span 15 meV per spin. So large a misfit could hide weak couplings that matter, so the results are rough.", "All of one atom's couplings add up to: Cr +13.4 meV. In such a sum each counts as positive where it favours this order. In the model, parallel spins lie 15 meV per spin above this order, with the structure held.", "In the model this order is stable against every small turn, so no spiral, canting or other order lies lower.", "The remaining notes are on the crystal's structure and ground state.", "Without a U, the gap in r²SCAN of a compound with moments on an open d shell can be several times too narrow."]}, "run_times": {"this_property": ["r²SCAN single point, 2 runs (28 atoms, 25 k-points, spin-polarised): 18 to 22 s each on 4 vCPUs (AMD EPYC).", "r²SCAN single point, 4 runs (28 atoms, 24 k-points, spin-polarised): 9 to 15 s each on 16 vCPUs, summing to 48 s.", "UppASD, classical Heisenberg Monte Carlo temperature scan with the model's ground state and spin waves (2 spins and 12 couplings per cell, supercells of some thousands of spins): 14 s on 16 vCPUs (Intel Xeon).", "Together these used 19 vCPU-minutes."]}}